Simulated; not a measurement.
{"formula": "VO(PO4)", "space_group": "Cc", "property": "surface energy and band edges", "of": {"face": "(1 1 -1)", "terminations": ["half a plane of O, with P at 1.52 Å, half a plane of O at 1.85 Å and O at 2.05 Å beneath it as cut", "half a plane of O, with P at 1.52 Å, half a plane of O at 1.83 Å and 2 O at 2.10 Å beneath it as cut"]}, "method": {"name": "r²SCAN on a slab", "program": "dft"}, "notes": ["The cut isn't flat, but goes round some atoms.", "The cut breaks 5.6 V–O (1.88 to 1.89 Å) bonds per nm², for the two new faces together.", "The slab's two sides differ, so its energy and stress are their means, and any pair of numbers is in the order of the terminations.", "The slab is bare and stoichiometric. A learned potential (PET-OMat) chose its cut.", "The remaining notes are on the crystal's structure and ground state.", "In our tests on thirteen oxides of pentavalent V, the gap in r²SCAN was from 13% narrower than the measured one to 30% wider, and more often wider."], "caution": "Some of these results are doubtful; see the notes after them.", "structure": {"cell": {"a": 7.241, "b": 6.946, "c": 7.253, "beta": 116.2}, "sites": [["V", "4a", 0, 0.2308, 0], ["P", "4a", 0.2084, 0.3753, 0.7094], ["O", "4a", 0.0482, 0.4936, 0.0433], ["O", "4a", 0.0989, 0.2445, 0.7983], ["O", "4a", 0.1932, 0.1548, 0.1932], ["O", "4a", 0.3059, 0.2461, 0.6056], ["O", "4a", 0.3739, 0.4956, 0.8789]], "relaxed_in": "r²SCAN", "starting_structure": "a calculated one from the Materials Project", "slab": {"atoms": 70, "thickness_A": 23.0, "surface_cell": {"a": 5.02, "b": 7.39, "gamma": 73.5}}}, "values": {"mean_surface_energy_J_per_m2": null, "ionisation_energy_eV": null, "electron_affinity_eV": null}, "ground_state": {"method": "r²SCAN", "program": "dft", "energy_above_hull_meV_per_atom": 0, "magnetic_order": "none"}, "notes_on_the_results": {"notes": ["As cut, the slab has an electric field inside, from a polar cut or from charge that passes between its sides, and it wasn't relaxed. Another termination of this face needn't have one. Such a field tilts a slab's levels, and makes its energy depend on its thickness. So its figures are unreliable, and none is given as a value."], "on_the_method": {"known_error": "None applies, since it gives no value."}}, "run_times": {"this_property": ["The learned potential PET-OMat, first guess at the structure, which DFT may not use (14 atoms): 14 s on 4 vCPUs (Intel Xeon).", "The learned potential PET-OMat, screening and relaxations of candidate slabs, 6 runs (at most 128 atoms): from 2.6 min (1 face) to 9.0 min (12 faces) on 16 vCPUs, summing to 29 min.", "r²SCAN single point, 19 runs: from 9 s (28 atoms, 36 k-points) to 8.8 min (140 atoms, 48 k-points, cell with vacuum) on 16 vCPUs (AMD EPYC), summing to 40 min.", "r²SCAN single point, 7 runs: from 10 s (14 atoms, 60 k-points) to 34 s (42 atoms, 9 k-points, cell with vacuum) on 4 vCPUs (AMD EPYC), summing to 2.1 min.", "r²SCAN single point, 2 runs (14 atoms): 12 s (63 k-points) and 2.4 min (1,232 k-points) on 4 vCPUs (Intel Xeon).", "r²SCAN relaxation in a fixed cell, 2 runs (9 k-points, cell with vacuum): 27 s (42 atoms, 7 steps) and 46 s (70 atoms, 8 steps) on 16 vCPUs (AMD EPYC).", "r²SCAN single point with band energies (70 atoms, 9 k-points, bands at 20 k-points, cell with vacuum): 52 s on 16 vCPUs (AMD EPYC).", "r²SCAN single point with band energies, 2 runs (14 atoms, bands at 1 k-point): 7 s (45 k-points) and 11 s (75 k-points) on 4 vCPUs (AMD EPYC).", "HSE06 single point with band energies (14 atoms, 75 k-points, bands at 1 k-point): 15 s on 16 vCPUs (AMD EPYC).", "HSE06 single point (42 atoms, 4 k-points, cell with vacuum): 33 s on 16 vCPUs (AMD EPYC).", "Together these used 20 vCPU-hours.", "These runs were for 8 cuts of its faces together."]}}